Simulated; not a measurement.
{"formula": "FeNi14Sb", "space_group": "P4/mmm", "property": "magnetocrystalline anisotropy and orbital moments", "method": {"name": "r²SCAN with spin–orbit coupling, in the projected form, by second variation, summed by tetrahedra", "program": "dft", "known_error": "On 20 ferromagnetic metals in our tests, given their measured structures and orders, it had the measured easy direction for 16 and the anisotropy constant within a factor of two for 10, but another order can reverse its sign. r²SCAN has no unique form for spins that can tilt. On 60 random magnets with small cells, in the DFT code but with smearing, older PAW data and coarser k-meshes, the spin–orbit part in its multicollinear form, which we trust less, differed from the projected form's by a median of 21%, and had the other sign for 6. In the projected form, second variation came within 10% of self-consistent runs for 56 of the 58 of those that had both."}, "notes": ["The anisotropy field is 2K/M, the magnetic hardness is √(K/μ₀M²), and the bound on the energy product is for a coercivity as large as that field.", "The anisotropy is for 0 K, and includes the dipolar energy. We haven't tested the orbital moments against measurements.", "An element's sites are numbered as they come in the structure.", "The remaining notes are on the crystal's structure and ground state.", "r²SCAN puts the magnetic metals Cr, Fe and Co too low in energy beside many of their compounds, so one that has been made can seem unstable, most of all where that element is among its competing phases.", "r²SCAN can give a metal moments that are too large, or that the real one lacks, and can choose the wrong order."], "structure": {"cell": {"a": 5.032, "c": 7.039}, "sites": [["Fe", "1a", 0, 0, 0], ["Ni", "1b", 0, 0, 0.5], ["Ni", "1d", 0.5, 0.5, 0.5], ["Ni", "2e", 0, 0.5, 0.5], ["Ni", "2f", 0, 0.5, 0], ["Ni", "8r", 0.2447, 0.2447, 0.2589], ["Sb", "1c", 0.5, 0.5, 0]], "relaxed_in": "r²SCAN", "starting_structure": "a calculated one from the Alexandria database"}, "values": {"anisotropy_constant_MJ_per_m3": 0.34, "anisotropy_energy_meV_per_magnetic_atom": 0.029, "easy_axis": "c", "direction_is_clear_of_the_k_point_error": true, "anisotropy_field_T": 1.1, "magnetic_hardness_parameter": 0.85, "bound_on_the_energy_product_kJ_per_m3": 116, "spin_magnetisation_T": 0.76, "orbital_moments_μB": {"spins along c": {"Fe": 0.057, "Ni1": 0.069, "Ni2": 0.077, "Ni3": 0.049, "Ni4": 0.026, "Ni5": 0.045}, "spins along a": {"Fe": 0.057, "Ni1": 0.061, "Ni2": 0.074, "Ni3": 0.05, "Ni4": 0.029, "Ni5": 0.041}}}, "ground_state": {"method": "r²SCAN", "program": "dft", "energy_above_hull_meV_per_atom": 51, "magnetic_order": "ferromagnetic"}, "notes_on_the_results": {"notes": ["Spin–orbit coupling is added to the collinear state by second variation. In r²SCAN the spin moments within atomic spheres are Fe 3.22, Ni1 0.74, Ni2 0.78, Ni3 0.82, Ni4 0.47, Ni5 0.67 μB. The magnetic atoms are taken to be those of Fe, Ni1, Ni2, Ni3 and Ni5.", "The easy axis is c. Spins at right angles to it, along a, cost 0.0289 meV per magnetic atom more, so K = 0.338 MJ/m³, to within about 0.054 from the k-points and how they are summed.", "In meV per magnetic atom, the energy along a less that along c is made of +0.0185 from spin–orbit coupling in second variation with smearing, +0.0092 from removing the smearing and +0.0013 from the dipolar fields between the atoms (without a sample's shape). Half the change in each element's spin–orbit energy is Fe −0.0054, Ni +0.0133, Sb +0.0102. That splits what two elements cause together equally between them, and would add up to the first part if second order were exact.", "Orbital moments are means over a site's atoms, projected on orthogonalised (Löwdin) atomic orbitals, in second variation, and positive where parallel to the atom's spin.", "The dipolar part is summed over the spin density of the run without spin–orbit coupling. It leaves out each atom's field on itself, taking an atom to be all the points that lie nearest to it. With touching spheres as the atoms, it would be +0.0012 meV per magnetic atom, in place of +0.0013.", "In its projected form, r²SCAN sees the spin density only along the direction that is being tested, so a tilt of the spins away from that direction has no exchange field.", "By the DFT code's own check, the state without spin–orbit coupling may be unstable. No lower one was sought, and it could have another anisotropy.", "The finest k-mesh has 5,832 points. The directions' energies are summed on it by tetrahedra, which have no smearing but converge more slowly with the k-mesh. The density, the spin and orbital moments and the elements' shares have a Gaussian smearing of 0.1 eV. The PAW data and the cutoff, of 561 eV, are the defaults of the DFT code."]}, "run_times": {"this_property": ["r²SCAN single point (16 atoms, 216 k-points, spin-polarised): 1.9 min on 8 vCPUs (Intel Xeon).", "NumPy and SciPy, dipolar sum over the spin density: 11 s on 8 vCPUs (Intel Xeon).", "r²SCAN single point with force-theorem magnetic anisotropy, continued from the converged state, 2 runs (16 atoms, 216 k-points, spin-polarised): 7.8 min (1,728-point k-mesh for the non-self-consistent bands) and 13 min (5,832-point k-mesh for the non-self-consistent bands) on 8 vCPUs (Intel Xeon).", "Together these used 3.1 vCPU-hours."]}}